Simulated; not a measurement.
{"formula": "NaV(AsO4)(CO3)", "space_group": "P2_1", "property": "orbital make-up of the electronic states", "method": {"name": "r²SCAN+U (U = 1 eV on V), with Löwdin's projections of the states", "program": "our DFT code", "known_error": "In our tests on eleven compounds of Cr to Ni, VASP's U, which acts on other orbitals than our DFT code's, gave the d states 1 to 9 points more of the valence edge, in one made the lowest empty state another band's, and moved the d states' centre up by up to 0.4 eV and the anion's p down by up to 0.6 in the five where those were compared, while another choice of orbitals often changes a share by 10 to 60% of itself."}, "notes": ["Our DFT code projects the states on free atoms' orbitals, made orthogonal by Löwdin's method, and our own script averages over energy, so counts and shares are approximate.", "A shell's centre is the mean energy of the middle 80% of its filled states, over all its element's atoms, and its marks are the means around their 10% and 90% points. Its count includes its share of the bonds, so a formally empty shell has one too.", "What a shell has below the lowest energy that is counted, as in the 2s bands of N, O and F, is left out, so its count can be short.", "Energies are from the valence-band top, and states are counted down to −12 eV, or −17 for As 4s. A shell may have gaps between its marks, so its centre is a mean and needn't be a level. Weight in a distant band can pull a mark far out, and the centre too.", "The U lowers the filled states of the shell that it acts on and raises the empty ones, so these figures depend on its size.", "The shares of the highest filled and the lowest empty state are means over any states that are degenerate with them. Those within 0.3 eV can differ, since a flatter band nearby can outweigh that state.", "The rest of the states lies in shells that aren't named, such as most elements' outer s, or in no orbital, as between the atoms. Most metals' empty p shells aren't projected on, so their neighbours' counts and shares take in part of that weight.", "The remaining notes are on the crystal's structure and ground state.", "r²SCAN+U can choose the wrong magnetic order, or give one to a crystal that really has none.", "A U can give moments to a compound with one d electron that really has none, as it does the metal SrVO₃, and VO₂, whose ions really pair."], "caution": "The crystal's structure or ground state is in some doubt; see the notes after the results.", "values": {"filled_shells": {"V 3d": {"electrons_per_atom": 2.9, "centre_eV": -3.12, "lower_mark_eV": -6.8, "upper_mark_eV": -0.1}, "C 2p": {"electrons_per_atom": 1.4, "centre_eV": -5.98, "lower_mark_eV": -6.7, "upper_mark_eV": -4.3}, "As 4s": {"electrons_per_atom": 0.5, "centre_eV": -9.57, "lower_mark_eV": -9.9, "upper_mark_eV": -7.8}, "As 4p": {"electrons_per_atom": 1.1, "centre_eV": -5.77, "lower_mark_eV": -6.6, "upper_mark_eV": -3.1}, "O 2p": {"electrons_per_atom": 4.8, "centre_eV": -3.39, "lower_mark_eV": -6.9, "upper_mark_eV": -1.2}}, "shares_within_0.3_eV_of_the_valence_band_top_percent": {"V 3d": 71, "O 2p": 24, "As 4p": 1, "As 4s": 1, "the rest": 3}, "shares_within_0.3_eV_of_the_conduction_band_bottom_percent": {"V 3d": 75, "O 2p": 20, "As 4p": 1, "C 2p": 1, "the rest": 2}, "shares_of_the_highest_filled_state_percent": {"V 3d": 72, "O 2p": 24, "As 4p": 1, "the rest": 3}, "shares_of_the_lowest_empty_state_percent": {"V 3d": 77, "O 2p": 18, "As 4p": 3, "C 2p": 1, "the rest": 2}, "other_spins_edge_below_the_valence_band_top_eV": 0.74, "other_spins_edge_above_the_conduction_band_bottom_eV": 0.73, "top_and_bottom_have_opposite_spins": false}, "structure": {"cell": {"a": 5.345, "b": 6.387, "c": 8.935, "beta": 87.67}, "sites": [["Na", "2a", 0.179, 0, 0.3017], ["V", "2a", 0.2321, 0.791, 0.8256], ["C", "2a", 0.3545, 0.7643, 0.5682], ["As", "2a", 0.2948, 0.2834, 0.9413], ["O", "2a", 0.1192, 0.766, 0.6241], ["O", "2a", 0.1188, 0.2669, 0.0995], ["O", "2a", 0.2177, 0.4812, 0.83], ["O", "2a", 0.2336, 0.0698, 0.8322], ["O", "2a", 0.415, 0.7745, 0.4356], ["O", "2a", 0.3988, 0.7786, 0.0228], ["O", "2a", 0.5089, 0.7565, 0.6802]], "relaxed_in": "r²SCAN+U (U = 1 eV on V)", "starting_structure": "a calculated one from the Materials Project"}, "ground_state": {"method": "r²SCAN+U", "program": "our DFT code", "energy_above_hull_meV_per_atom": 80, "magnetic_order": "ferromagnetic", "kind_of_order_is_decided_in_this_method": false}, "notes_on_the_results": {"notes": ["The remaining notes are on the crystal's structure and ground state.", "The crystal's relaxation moved far from the starting structure.", "The magnetic order is undecided, since the lowest states are too close to rank with confidence.", "The gap depends on the order: in r²SCAN+U and on the same k-points, another state, with opposed spins and no net moment, has a gap that is 0.15 eV wider.", "The electrons with a U may settle in several states, and this is the lowest that a search found in this cell."]}, "run_times": {"this_property": ["Our DFT code, r²SCAN+U single point with density of states (22 atoms, 60 k-points, 693-point k-mesh for the density of states, spin-polarised): 3.4 min on 16 vCPUs (Intel Xeon)."]}}